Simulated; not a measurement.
{"formula": "Mn3Rh4Cu", "space_group": "Pmmm", "property": "magnetic ground state among collinear orders", "method": {"name": "r²SCAN", "program": "dft", "known_error": "On metals of V to Ni other than oxides and halides in our tests, it told rightly whether a magnet has a net moment or is an antiferromagnet in 82 of 96, made strong magnets' net moments 14% too large on average, and gave moments to 13 of 22 that have no magnetic order. Its competing phases and elements may have used any of our builds. Put on one zero, their energies agreed within 0.13 meV per atom in nine of ten, but about one magnetic run in fifty ended in another state."}, "notes": ["The moments are spins alone, and a site's is that within a sphere whose radius is about 0.4 of its atom's shortest bond.", "A label such as Mn1 counts that element's sites, in the structure's order.", "Plain r²SCAN's moments in the antiferromagnetic metals that we tested were about right where the measured ones are large, but 1 to 2 μB too high where those are about 2 μB or less. Plain r²SCAN also gives moments, small or large, to many metals that have no magnetic order.", "r²SCAN's large moments on Mn made several metals' volumes over 5% too large in our tests."], "caution": "Some of these results are doubtful; see the notes after them.", "values": {"magnetic_order": "antiferromagnetic", "kind_of_order_is_decided_in_this_method": true, "net_moment_μB_per_formula_unit": 0.0, "site_moments_μB": {"Mn1": [3.68, -3.68], "Mn2": [3.75, -3.75], "Rh1": [0.57, -0.57], "Rh3": [0.43, -0.43]}, "list_of_orders": [{"order": "the ground state's order (spins opposed in none of the Mn1–Mn2 pairs at 3.00 Å, none of the Mn1–Mn1 pairs at 3.06 Å and all of the Mn2–Mn2 pairs at 4.16 Å)", "energy_meV_per_magnetic_atom": -29}, {"order": "spins opposed in half of the Mn1–Mn2 pairs at 3.00 Å, none of the Mn1–Mn1 pairs at 3.06 Å and all of the Mn2–Mn2 pairs at 4.16 Å", "energy_meV_per_magnetic_atom": -13.5}, {"order": "spins opposed in half of the Mn1–Mn2 pairs at 3.00 Å, none of the Mn1–Mn1 pairs at 3.06 Å and none of the Mn2–Mn2 pairs at 4.16 Å", "energy_meV_per_magnetic_atom": -3.9}, {"order": "parallel spins", "energy_meV_per_magnetic_atom": 0}, {"order": "spins opposed in all of the Mn1–Mn2 pairs at 3.00 Å, none of the Mn1–Mn1 pairs at 3.06 Å and none of the Mn2–Mn2 pairs at 4.16 Å", "energy_meV_per_magnetic_atom": 4.9}]}, "structure": {"cell": {"a": 3.054, "b": 4.206, "c": 8.446}, "sites": [["Mn", "1a", 0, 0, 0], ["Mn", "2r", 0, 0.5, 0.2531], ["Rh", "1f", 0.5, 0.5, 0], ["Rh", "1h", 0.5, 0.5, 0.5], ["Rh", "2s", 0.5, 0, 0.2523], ["Cu", "1c", 0, 0, 0.5]], "relaxed_in": "r²SCAN", "starting_structure": "a calculated one from the Alexandria database"}, "ground_state": {"method": "r²SCAN", "program": "dft", "energy_above_hull_meV_per_atom": 29}, "notes_on_the_results": {"notes": ["By their coarse meshes of k-points, the list's energies can be several meV off.", "Spins are parallel out to 3.05 Å, and opposed in all of the Mn2–Mn2 pairs at 4.17 Å and in none of the Mn1–Mn1 pairs at 4.21 Å. The spins form (001) layers 2.1 to 4.2 Å apart, three up and three down.", "This is the lowest state found from 18 collinear starts. The list's distances and energies, per Mn, are from rougher runs with fewer k-points, on the structure relaxed from parallel spins. With the two compared states relaxed and with the full k-points, this state lies 34 meV per Mn below parallel spins. The list leaves out further states, from +9.4 up."]}}